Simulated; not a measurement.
{"formula": "Cs3NpO4(OH)2·3H2O", "space_group": "C2/c", "property": "band gap", "method": {"name": "HSE06, without phonons or spin–orbit coupling, but for the values that name the coupling", "program": "dft", "known_error": "In our three tests on gaps that end in an empty f level, HSE06 without spin–orbit coupling lay 0 to 1.1 eV above the measured optical gap."}, "notes": ["The change that spin–orbit coupling makes to the gap is from HSE06 made self-consistent with it.", "Coordinates of k are in the reciprocal axes of the conventional cell."], "structure": {"cell": {"a": 12.582, "b": 11.5, "c": 8.035, "beta": 92.24}, "sites": [["Cs", "4e", 0, 0.0633, 0.25], ["Cs", "8f", 0.1993, 0.4089, 0.4539], ["Np", "4c", 0.25, 0.25, 0], ["O", "4e", 0, 0.5193, 0.25], ["O", "8f", 0.0715, 0.1839, 0.5817], ["O", "8f", 0.0784, 0.3436, 0.9929], ["O", "8f", 0.186, 0.1238, 0.8817], ["O", "8f", 0.2215, 0.1797, 0.2037], ["H", "8f", 0.0139, 0.2424, 0.5647], ["H", "8f", 0.0303, 0.4275, 0.838], ["H", "8f", 0.0592, 0.385, 0.0921], ["H", "8f", 0.097, 0.186, 0.6975]], "relaxed_in": "r²SCAN", "starting_structure": "a calculated one from the Materials Project"}, "values": {"band_gap_eV": 3.83, "gap_type": "direct", "valence_top_at": "zone-boundary point k = (0.5, 0.5, −0.5)", "conduction_bottom_at": "zone-boundary point k = (0.5, 0.5, −0.5)", "least_direct_gap_eV": 3.83, "band_gap_with_spin_orbit_eV": 3.4, "least_direct_gap_with_spin_orbit_eV": 3.4}, "ground_state": {"method": "r²SCAN", "program": "dft", "energy_above_hull_meV_per_atom": 0, "band_gap_eV": 1.93, "band_gap_with_spin_orbit_eV": 1.56, "magnetic_order": "none"}, "run_times": {"this_property": ["HSE06 single point (42 atoms, 16 k-points): 1.8 min on 32 vCPUs (AMD EPYC).", "HSE06 single point with band energies (42 atoms, 8 k-points, bands at 1 k-point): 2.5 min on 16 vCPUs (AMD EPYC).", "HSE06+SOC single point with band energies (42 atoms, 8 k-points, bands at 1 k-point): 15 min on 32 vCPUs (AMD EPYC).", "Together these used 9.9 vCPU-hours."]}}